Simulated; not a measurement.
{"property": "capture of carriers at a defect's level", "host": "α-Al₂O₃", "formula": "Al2O3", "space_group": "R-3c", "defect": "Cl on a site of O next to a vacancy of Al", "symbol": "Cl_O–v_Al", "level": "(+1/0)", "series": ["Capture at the levels of Cl_O–v_Al in α-Al₂O₃", "Capture at the (+1/0) level of Cl_O in α-Al₂O₃, alone and with a neighbouring defect", "Capture at the (+1/0) level of v_Al in α-Al₂O₃, alone and with a neighbouring defect"], "method": "Every value is calculated by DFT, and not measured, in our plane-wave PAW DFT code. Each is under its method's name: the screened hybrid HSE06; DD-r²SCAN, which is r²SCAN with a share of 1/ε∞ = 0.322 of unscreened exact exchange; the middle-range hybrid HISS; or plain r²SCAN, whose gap is too narrow. The cell has 190 sites, on r²SCAN's lattice, with one mean-value k-point and smooth cutoffs centred on 510 eV (HSE06 and HISS) and 540 eV (DD-r²SCAN and r²SCAN). Each charge's start came from a search of many sites, shapes and spins in r²SCAN and HSE06, on an earlier build. HSE06 relaxed those starts. To find two states that a downhill path joins, one charge's structure is then given the other charge and relaxed. Each method relaxed both states at those spins, and followed each along the line through the minima, with closed shells kept unpolarised. Lower electronic states were searched for at both minima's structures, and not at the other points. The points take a looser SCF tolerance than the default, which moved a test's energy by under 0.2 meV. Where the carrier leaves its orbital on the defect, the difference of the two curves is extended as a straight line. Levels have Kumagai and Oba's correction (Phys. Rev. B 89, 195205), and count from that method's own band edges. The ions beyond the cell are added, as a second vibration that a point charge displaces, to the relaxation energies, Huang–Rhys factors, light, barriers and cross-sections. Cross-sections follow Alkauskas, Yan and Van de Walle (Phys. Rev. B 90, 075202), on each method's anharmonic curves. All take HSE06's electron–phonon coupling with the bands within 26 meV of the edge, uncorrected for the cell's charge, and a point charge's Sommerfeld factor at HSE06's harmonic mean mass. That analysis is by our own code. There is no spin–orbit coupling, dispersion term, vibrational entropy or narrowing of the gap by vibrations.", "lab_check": {"result": "This kind missed most of the marks that were set before it was compared with measurements. Only its levels passed. The figures are HSE06's, mostly for Si, Ge and GaN, and no gate oxide or silicon nitride was checked.", "levels": "Passed in HSE06 and DD-r²SCAN, and missed in the other two. 55 of 57 were found, and missed by 0.13 eV on average (10% of the gap), and by up to 0.67. DD-r²SCAN's missed by 0.13, HISS's by 0.18 and r²SCAN's by 0.28. Differences within a host missed by 0.14 eV, which is 90% of their mean size, though those over 0.2 eV had the right sign in 93% of pairs. The only three in oxides (Ga₂O₃ and ZnO) were all about 0.4 eV too shallow (34 to 71% of their depth). HSE06's gaps of GaN and AlN are 8% too narrow, and the other hybrids' 5 to 16% too wide. Oxides' gaps may be further off.", "relaxation_energies": "Missed. 20 were too large by 0.17 eV on average (53% of the measured mean), as an offset and not a factor, and the other hybrids' were larger still. In GaN about 0.07 eV of that comes from how the measured ones are defined. Changes within a host were good to 28%, and those over 0.1 eV had the right sign in 96% of pairs. Ten phonon energies were 37% too low, largely as they leave out the ions beyond the cell.", "light": "Missed. All 16 energies were too low, by 0.45 eV on average (17%; DD-r²SCAN's missed by 12% and HISS's by 11%) and by up to 1.3 in ZnO, though changes over 0.2 eV within a host all had the right sign. Ten widths in GaN were within 11% on average, but their order was unreliable.", "cross_sections": "Missed badly. 30 of 44 got a value. The 16 that release under three times their relaxation energy were off by a median factor of 10, and by up to 10⁵. The other 14 were off by a median factor of about 6,000, and by up to 10¹⁰ or more, nearly all too low, as were all 7 at attractive centres.", "barriers": "Missed. The cross-sections' own had a value for only 11, which missed by 0.02 eV on average, or as much as their size. Of the 16 classical barriers on the curves, 8 were under 0.1 eV, and the rest were 0.12 to 2.3 eV. So a high barrier or a small cross-section here doesn't show that the real capture is slow."}, "known_error": "A random sample, of 69 levels of 25 defects, was repeated in HSE06 in a cell about twice as large, at one k-point. In gaps over 2 eV the levels moved by 0.3% of the gap on average, the relaxation energies by 1.5% of their mean and the barriers by 5% of theirs. In narrower gaps those were 1.3%, 7% and 27%, the last mostly in a few cases. Cross-sections typically moved under twofold, but at worst by over 10⁵ (in Ge). By the later, fuller set of those repeats, about one in nine distances between the minima, and one in seven Huang–Rhys factors, moved by 10% or more. Searching 26 crossings in all coordinates changed their barriers by about 20% of their mean, and lowered 5 by over 0.1 eV. In a small cell, VASP's HSE06 repeated 172 sums of the two relaxation energies to 0.3% of their mean in the wider gaps, and to 0.5% in the narrower. In one more it ended in another electronic state, and was 55% higher. A barrier that rests on an extended curve is rough. Searching 61 defects again, with three times the random moves, found a lower state at 7 of their 183 stable charges (4%).", "definitions": "Q is the mass-weighted distance along the straight line from the higher charge's minimum (x = 0) to the lower's (x = 1). A charge's relaxation energy is its energy at the other's structure above its own minimum. Its phonon energy is from the cell's curvature along Q about that minimum, and its Huang–Rhys factor counts the phonons in its relaxation. A barrier on the curves is the least classical energy at which the two states meet, with the carrier at its band's edge. Tunnelling or a crossing off the line can make a real activation energy far lower, and a repulsive centre's field adds to it. Marcus's is (released − λ)²/4λ, for the mean relaxation energy λ, where the two are within twofold. A capture is inverted if it releases more than the final charge's relaxation energy. Light's energies are vertical ones, between the level and that band's edge. They're given where they lie in the gap and both charges keep the carrier on the defect, and don't show that it glows. A width is at half height, for a Gaussian. It takes one vibration along the line for all those in the cell, and so is narrower than they would give wherever soft and stiff ones both take part. A cross-section is for direct capture by many phonons alone, into one final structure, and is the coefficient over √(3kT/m), with the density-of-states mass. It leaves out capture through excited or hydrogen-like states, other vibrations, Auger capture and light, so a real one can be far larger. The carrier is taken to be in its band, though many oxides trap holes by themselves. A host's atom between the sites, with an empty site beside it, has sometimes just swung aside by about 1 Å, with its bonds whole. A small v is a vacancy.", "notes_with_values_in_HSE06_unless_they_name_another_method": ["Some of these results are doubtful; see the notes after them."], "band_gap_eV": {"HSE06": 8.11, "DD-r²SCAN": 10.15, "HISS": 9.45, "r²SCAN": 7.15}, "level_above_valence_band_eV": {"HSE06": 1.32, "DD-r²SCAN": 2.37, "HISS": 1.83, "r²SCAN": 0.72}, "distance_between_the_minima_u½Å": {"HSE06": 1.87, "DD-r²SCAN": 1.66, "HISS": 1.69, "r²SCAN": 2.05}, "longest_move_of_an_atom_Å": {"HSE06": 0.23, "DD-r²SCAN": 0.15, "HISS": 0.16, "r²SCAN": 0.29}, "part_of_each_relaxation_energy_from_ions_beyond_the_cell_eV": 0.39, "states": [{"charge": 1, "net_spin_μB": 1, "structure_in_HSE06": "One Cl lies 0.94 Å from a 6-fold site of Al, with 1 O at 1.66 Å and 2 Al at 2.53 to 2.56 Å. A 4-fold site of O is empty, 1.08 Å from the Cl.", "relaxation_energy_eV": {"HSE06": 1.11, "DD-r²SCAN": 1.48, "HISS": 1.47, "r²SCAN": 0.77}, "phonon_energy_meV": {"HSE06": 46, "DD-r²SCAN": 57, "HISS": 56, "r²SCAN": 32}, "Huang_Rhys_factor": {"HSE06": 19.0, "DD-r²SCAN": 23.0, "HISS": 23.0, "r²SCAN": 15.0}}, {"charge": 0, "net_spin_μB": 0, "structure_in_HSE06": "One Cl lies 0.88 Å from a 4-fold site of O, with 1 O at 1.66 Å and 2 Al at 2.38 to 2.41 Å. A 6-fold site of Al is empty, 1.14 Å from the Cl.", "relaxation_energy_eV": {"HSE06": 1.44, "DD-r²SCAN": 1.55, "HISS": 1.56, "r²SCAN": 1.27}, "phonon_energy_meV": {"HSE06": 52, "DD-r²SCAN": 61, "HISS": 60, "r²SCAN": 43}, "Huang_Rhys_factor": {"HSE06": 24.0, "DD-r²SCAN": 22.0, "HISS": 23.0, "r²SCAN": 24.0}}], "electron_capture": {"reaction": "Cl_O–v_Al(+1) + e⁻ → Cl_O–v_Al(0)", "centre": "attractive", "energy_released_eV": {"HSE06": 6.79, "DD-r²SCAN": 7.78, "HISS": 7.62, "r²SCAN": 6.43}, "barrier_on_the_curves_eV": {"HSE06": "over 2.5", "DD-r²SCAN": "over 2.5", "HISS": "over 2.5", "r²SCAN": "over 2.5"}, "Marcus's_barrier_eV": {"HSE06": "over 2.5", "DD-r²SCAN": "over 2.5", "HISS": "over 2.5", "r²SCAN": "over 2.5"}, "emitted_light_eV": {"HSE06": 5.35, "DD-r²SCAN": 6.23, "HISS": 6.06, "r²SCAN": 5.16}, "its_width_at_0_K_eV": {"HSE06": 0.74, "DD-r²SCAN": 0.78, "HISS": 0.78, "r²SCAN": 0.7}, "absorbed_light_that_frees_the_carrier_eV": {"HSE06": 7.9, "DD-r²SCAN": 9.25, "HISS": 9.08}, "doubts_on_the_cross_section": "In HSE06 the capture releases over three times its relaxation energy, where one vibration gives far too little, and other routes usually take over. An attractive centre often captures much faster through its hydrogen-like states.", "direct_multiphonon_cross_section_at_300_K_cm²": {"HSE06": "under 1e-24", "DD-r²SCAN": "under 1e-24", "HISS": "under 1e-24", "r²SCAN": "under 1e-24"}, "in_HSE06": {"coupling_eV_per_u½Å": 0.028, "coupling_taken_at": "Cl_O–v_Al(0)", "Sommerfeld_factor_at_300_K": 10.0}}, "hole_capture": {"reaction": "Cl_O–v_Al(0) + h⁺ → Cl_O–v_Al(+1)", "centre": "neutral", "energy_released_eV": {"HSE06": 1.32, "DD-r²SCAN": 2.37, "HISS": 1.83, "r²SCAN": 0.72}, "barrier_rests_on_an_extended_curve_in": "HSE06, DD-r²SCAN and HISS", "barrier_on_the_curves_eV": {"HSE06": 0.02, "HISS": 0.03, "r²SCAN": 0.0}, "Marcus's_barrier_eV": {"HSE06": 0.0, "DD-r²SCAN": 0.12, "HISS": 0.02, "r²SCAN": 0.02}, "emitted_light_eV": {"HSE06": 0.21, "DD-r²SCAN": 0.9, "HISS": 0.36}, "absorbed_light_that_frees_the_carrier_eV": {"HSE06": 2.77, "DD-r²SCAN": 3.92, "HISS": 3.38, "r²SCAN": 1.99}, "doubts_on_the_cross_section": "The coupling along the line is very weak, as it is where symmetry forbids it, so other vibrations, or a band just past the edge, may carry the capture.", "direct_multiphonon_cross_section_at_300_K_cm²": {"HSE06": 7.8e-18, "DD-r²SCAN": 3.6e-19, "HISS": 4.3e-18, "r²SCAN": 1.4e-17}, "its_range_among_the_hybrids_in_decades": 1.3, "in_HSE06": {"coupling_eV_per_u½Å": 0.001, "coupling_taken_at": "Cl_O–v_Al(+1)", "Sommerfeld_factor_at_300_K": 1.0, "coefficient_at_300_K_cm³_per_s": 6.2e-11, "cross_section_cm²": {"150 K": 1.1e-17, "450 K": 6.4e-18}, "its_activation_energy_near_300_K_eV": -0.01}}, "agreement_between_methods": {"the_level_lies": {"in the gap's lower half": "HSE06, DD-r²SCAN, HISS and r²SCAN"}, "the_lower_barrier_on_the_curves_is": {"the hole's": "HSE06, DD-r²SCAN, HISS and r²SCAN"}, "the_electron's_capture_is": {"inverted": "HSE06, DD-r²SCAN, HISS and r²SCAN"}, "the_hole's_capture_is": {"inverted": "HSE06, DD-r²SCAN and HISS", "not inverted": "r²SCAN"}, "range_of_λ_among_the_hybrids_as_percent_of_its_mean": 16}, "atoms_in_HSE06": {"orbital_that_takes_the_carrier": "By Löwdin's projections at x = 0.5 and one k-point, which can make like atoms differ, it has 59% on O2 (mostly p), 13% on Cl1 (mostly p) and 8% on O5 (mostly p), and 2% on the half of the atoms that is furthest from the defect.", "bonds_and_near_distances_that_change_most_Å_from_+1_to_0": ["Cl1–O2 2.27 → 2.47", "Al3–Cl1 2.560 → 2.382", "Al1–Cl1 2.533 → 2.405", "O2–Al6 1.882 → 1.765", "O2–Al4 1.922 → 1.818", "Al6–O7 1.905 → 2.003", "O2–Al5 1.926 → 1.834"], "columns": "atom | place at x = 0, in Å from the defect's middle | move to x = 1, in Å | moments at x = 0 and 1, in μB | Bader charges likewise", "nearest_atoms": ["Cl1 | -0.41 -0.22 0.28 | 0.23 0.05 -0.02 | 0.16 0.00 | 0.25 0.10", "O1 | -0.39 -1.16 1.65 | 0.06 0.05 -0.03 | 0.00 0.00 | -1.10 -1.09", "Al1 | 1.18 -1.48 -1.23 | -0.01 0.00 0.01 | 0.00 0.00 | 2.57 2.57", "Al2 | 1.21 1.59 -1.69 | 0.01 0.00 0.00 | 0.00 0.00 | 2.57 2.57", "Al3 | 1.11 1.61 1.23 | -0.01 -0.02 0.00 | 0.01 0.00 | 2.58 2.58", "O2 | -2.07 -1.64 -0.33 | 0.01 0.00 -0.03 | 0.62 0.00 | -1.12 -1.68", "O3 | -2.26 1.58 -0.33 | -0.01 0.01 0.00 | 0.01 0.00 | -1.68 -1.70", "Al4 | -1.27 -2.80 0.98 | -0.05 0.07 -0.08 | 0.01 0.00 | 2.59 2.59", "O4 | -2.71 0.10 2.01 | -0.01 0.00 0.01 | 0.00 0.00 | -1.70 -1.70", "Al5 | -1.27 -2.73 -1.70 | -0.05 0.03 0.04 | 0.01 0.00 | 2.59 2.58", "Al6 | -3.70 -1.25 -1.17 | 0.09 -0.03 0.07 | 0.01 0.00 | 2.59 2.59", "O5 | -2.00 -3.96 -0.30 | 0.01 -0.08 0.01 | 0.06 0.00 | -1.68 -1.73", "O6 | -4.39 2.77 -0.29 | -0.01 0.00 0.00 | 0.00 0.00 | -1.72 -1.72", "O7 | -5.11 -1.28 -2.46 | 0.01 0.00 0.01 | 0.00 0.00 | -1.73 -1.72"]}, "curves_in_HSE06": {"columns": "x | Q in u½Å | the cell's energy in eV above its own minimum, of Cl_O–v_Al(+1) | of Cl_O–v_Al(0). Brackets mark a point that the curve leaves out, as one charge's electrons are changing their state there or before it, and a dash one that wasn't obtained.", "points": ["-1.71 | -3.19 | 2.598 | 7.120", "-1.25 | -2.35 | 1.400 | 5.043", "-0.82 | -1.54 | 0.601 | 3.360", "-0.40 | -0.75 | 0.144 | 2.028", "0.00 | 0.00 | 0.000 | 1.050", "0.25 | 0.47 | 0.055 | 0.598", "0.50 | 0.93 | 0.214 | 0.269", "0.75 | 1.40 | 0.454 | 0.068", "1.00 | 1.87 | 0.718 | 0.000", "1.36 | 2.54 | (1.086) | 0.147", "1.72 | 3.22 | – | 0.610", "2.09 | 3.91 | – | 1.411", "2.46 | 4.60 | – | 2.613"]}, "host_crystal": {"primitive_cell_Å": ["-4.7596 0.0000 0.0000", "2.3798 -4.1219 0.0000", "-2.3798 1.3740 4.3321"], "supercell_matrix": [[-2, -3, -1], [0, 2, -1], [3, 0, -1]], "nearest_image_Å": 12.7, "means_over_directions_in_r²SCAN": {"optical_permittivity": 3.1, "static_permittivity": 10.1, "mean_longitudinal_optical_phonon_meV": 108}, "masses_of_one_band_and_valley_in_HSE06": {"electron": {"density_of_states": 0.38, "harmonic_mean": 0.38}, "hole": {"density_of_states": 2.1, "harmonic_mean": 0.9}}}, "notes_on_the_results": {"notes_with_values_in_HSE06_unless_they_name_another_method": ["In the search for starts Cl_O–v_Al(+1) had another spin within 0.1 eV, so its spin is undecided.", "In r²SCAN the search's lowest Cl_O–v_Al(+1) had a net spin of 3 μB, but that method's values here are at HSE06's spin.", "In the search for starts Cl_O–v_Al(0) had another spin within 0.1 eV, so its spin is undecided.", "In r²SCAN the search's lowest Cl_O–v_Al(0) had a net spin of 2 μB, but that method's values here are at HSE06's spin."]}, "run_times": ["HSE06 relaxation and search for lower electronic states in our DFT code, 3 runs (189 atoms): 21 to 30 s each on one H100.", "HSE06 in our DFT code: both charges' relaxations, the points of both curves, and the searches for lower electronic states (189 atoms): 178 s on one H100.", "HSE06 relaxation of the perfect supercell, and band edges in the primitive cell, in our DFT code (190 atoms): 22 s on one H200.", "HSE06 electron–phonon couplings with the band edges in our DFT code (189 atoms): 101 s on one H100.", "DD-r²SCAN in our DFT code: both charges' relaxations, the points of both curves, and the searches for lower electronic states (189 atoms): 190 s on one H100.", "DD-r²SCAN relaxation of the perfect supercell, and band edges in the primitive cell, in our DFT code (190 atoms): 14 s on one H200.", "HISS in our DFT code: both charges' relaxations, the points of both curves, and the searches for lower electronic states (189 atoms): 173 s on one H100.", "HISS relaxation of the perfect supercell, and band edges in the primitive cell, in our DFT code (190 atoms): 28 s on one H200.", "r²SCAN in our DFT code: both charges' relaxations, the points of both curves, and the searches for lower electronic states (189 atoms): 761 s on 32 vCPUs (AMD EPYC 9755).", "r²SCAN relaxation of the perfect supercell, and band edges in the primitive cell, in our DFT code (190 atoms): 12 s on 32 vCPUs (AMD EPYC)."]}